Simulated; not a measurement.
{"formula": "CsRhF6", "space_group": "R-3", "property": "band gap", "method": {"name": "HSE06, without phonons or spin–orbit coupling", "program": "dft", "known_error": "In our one test on a magnet of a 4d or 5d metal HSE06's gap was about 2 eV wider than the measured one, and in 44 magnetic insulators of 3d metals it missed by 0.7 eV on average."}, "notes": ["Whether the gap is direct is judged in the zone of the magnetic cell, which is twice as large as the crystal's primitive cell and folds its bands.", "The remaining notes are on the crystal's structure and ground state.", "r²SCAN can choose the wrong magnetic order, or give one to a crystal that really has none."], "caution": "The crystal's structure or ground state is in some doubt; see the notes after the results.", "values": {"band_gap_eV": 2.01, "gap_type": "indirect", "least_direct_gap_eV": 2.07}, "structure": {"cell": {"a": 7.808, "c": 7.922}, "sites": [["Cs", "3a", 0, 0, 0], ["Rh", "3b", 0, 0, 0.5], ["F", "18f", 0.0466, 0.2144, 0.6364]], "relaxed_in": "r²SCAN", "starting_structure": "a guess, made by putting other elements into another crystal's structure, and relaxing or resizing it with learned potentials"}, "ground_state": {"method": "r²SCAN", "program": "dft", "energy_above_hull_meV_per_atom": 0, "band_gap_eV": 0.35, "magnetic_order": "antiferromagnetic"}, "notes_on_the_results": {"notes": ["The remaining notes are on the crystal's structure and ground state.", "The pattern of the opposed spins is in doubt, since the order that was lowest in rougher runs seems to lack a change of structure by which the ground state gained.", "In its magnetic order, a distortion strains the crystal by up to 1.4% and shifts atoms by up to 0.05 Å, which is averaged out in the structure that is given.", "The ground state leaves out spin–orbit coupling, which is strong on Rh, and can change or remove the moments, and with them the order and any gap."]}, "run_times": {"this_property": ["HSE06 single point with band energies (16 atoms, 32 k-points, bands at 5 k-points, spin-polarised): 35 s on 16 vCPUs (AMD EPYC)."]}}